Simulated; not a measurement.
{"formula": "Ta3Cr3C", "space_group": "Fd-3m", "property": "relaxed structure and formation energy", "method": {"name": "r²SCAN", "program": "dft", "known_error": "On alloys and other crystals with few anions or none in our tests, it missed measured formation enthalpies by 0.05 eV per atom and volumes by 1.5% on average. Its competing phases and elements may have used any of our builds. Put on one zero, their energies agreed within 0.13 meV per atom in nine of ten, but about one magnetic run in fifty ended in another state."}, "notes": ["A learned potential took the relaxation's first steps, and DFT finished it. No distortion of lower symmetry was looked for, except any that an order of spins or orbitals brings, so the crystal may be unstable against one.", "The values with spin–orbit coupling rest on a further run, with no atom moved. All the others leave it out.", "The hull is built from a list of measured and predicted phases of these elements, in the same method. Most of those were relaxed by a learned potential and then loosely by DFT, which in a few left the potential's cell as it was.", "In our tests the cohesive energies of 22 transition metals missed by 0.4 eV per atom on average, and a compound carries its elements' errors in proportion.", "The states at the Fermi level are averaged over about 0.1 eV.", "A label such as Cr1 counts that element's sites, in the structure's order.", "The formation energy is relative to bcc Ta, antiferromagnetic bcc Cr and graphite.", "Our list of phases has no other structure of this formula, so none was compared.", "r²SCAN puts the magnetic metals Cr, Fe and Co too low in energy beside many of their compounds, so one that has been made can seem unstable, most of all where that element is among its competing phases. In our tests, the formation energies of CoSb, Co₂P, Zr₂Co, HfCo₂, FeGe, FeSi and Cr₃Si lay about 0.1 to 0.2 eV per atom above measured ones, but those of Pt's alloys with Cr or Fe (CrPt₃, FePt, FePt₃ and Fe₃Pt) lay about as far below."], "structure": {"origin_choice": 2, "cell": {"a": 11.453}, "sites": [["Ta", "48f", 0.4326, 0.125, 0.125], ["Cr", "16c", 0, 0, 0], ["Cr", "32e", 0.2038, 0.2038, 0.2038], ["C", "16d", 0.5, 0.5, 0.5]], "relaxed_in": "r²SCAN", "before_relaxation": {"source": "a guess, made by putting other elements into a known structure and scaling its cell", "space_group": "Fd-3m", "origin_choice": 2, "cell": {"a": 11.528}, "sites": [["Ta", "48f", 0.4326, 0.125, 0.125], ["Cr", "16c", 0, 0, 0], ["Cr", "32e", 0.2035, 0.2035, 0.2035], ["C", "16d", 0.5, 0.5, 0.5]]}}, "values": {"formation_energy_eV_per_atom": -0.209, "energy_above_hull_meV_per_atom": 92, "cohesive_energy_eV_per_atom": 6.2, "band_gap_eV": 0.0, "states_at_fermi_level_per_eV_per_atom": 0.14, "unenhanced_sommerfeld_coefficient_mJ_per_K2_per_mol_of_atoms": 0.33, "density_g_per_cm3": 12.57, "volume_Å3_per_atom": 13.41, "magnetic_order": "none", "formation_energy_with_spin_orbit_eV_per_atom": -0.214, "band_gap_with_spin_orbit_eV": 0.0, "states_at_fermi_level_with_spin_orbit_per_eV_per_atom": 0.14, "dimensions_of_bonding": 3, "is_polar": false, "nearest_neighbours_Å": {"Ta–C": 2.17, "Cr–Cr": 2.45}, "neighbours": {"Ta": "2 C at 2.17 Å (138° apart), 6 Cr (2 at 2.78, 2 at 2.91 and 2 at 2.92 Å) and 8 Ta (4 at 3.01 and 4 at 3.12 Å)", "Cr1": "6 Cr at 2.45 Å and 6 Ta at 2.91 Å [icosahedron]", "Cr2": "6 Cr (3 at 2.45 and 3 at 2.55 Å) and 6 Ta (3 at 2.78 and 3 at 2.92 Å) [icosahedron]", "C": "6 Ta at 2.17 Å [CTa₆ octahedron]"}, "lowest_mixture_of_other_formulas": [{"formula": "Ta2C", "space_group": "P-3m1", "share_of_atoms": 0.429, "formation_energy_eV_per_atom": -0.698, "structure_is_from": "the Materials Project"}, {"formula": "Cr", "share_of_atoms": 0.429}, {"formula": "Ta", "space_group": "P-42_1m", "share_of_atoms": 0.143, "formation_energy_eV_per_atom": -0.01, "lies_below_the_elements_reference": true, "structure_is_from": "the Materials Project"}], "energy_above_that_mixture_meV_per_atom": 92}, "notes_on_the_results": {"notes": ["No lower state came from starting with parallel or opposed spins.", "It has no gap, as the valence and conduction bands overlap, by at least 0.38 eV.", "With spin–orbit coupling it has no gap, as the valence and conduction bands overlap by at least 0.24 eV. Without it there is none, as they overlap by at least 0.38 eV. The two overlaps come from different k-points, so a change in them needn't all be the coupling's."]}, "run_times": {"relaxation_and_ground_state": ["The learned potential PET-OMat, first guess at the structure, which DFT may not use (28 atoms): 11 s on 4 vCPUs (AMD EPYC).", "r²SCAN single point, 4 runs (28 atoms): from 15 s (5×5×5 k-mesh, light settings) to 29 s (3×3×3 k-mesh, spin-polarised) on 4 vCPUs (AMD EPYC), summing to 87 s.", "r²SCAN single point, 15 runs (spin-polarised, light settings): from 12 s (28 atoms, 5×5×5 k-mesh) to 2.0 min (56 atoms, 64 k-points) on 16 vCPUs (AMD EPYC), summing to 8.9 min.", "r²SCAN relaxation, 3 runs (28 atoms, 5×5×5 k-mesh): from 14 s (5 steps) to 37 s (spin-polarised, 7 steps) on 16 vCPUs (AMD EPYC), summing to 84 s.", "r²SCAN single point (28 atoms, 5×5×5 k-mesh, spin-polarised, light settings): 2.7 min on 16 vCPUs (AMD EPYC).", "r²SCAN single point with band energies, 2 runs (28 atoms, 5×5×5 k-mesh): 13 s (bands at 29 k-points) and 26 s (bands at 97 k-points) on 16 vCPUs (AMD EPYC).", "r²SCAN single point with band energies (28 atoms, 5×5×5 k-mesh, bands at 8 k-points): 26 s on 4 vCPUs (AMD EPYC).", "r²SCAN single point with density of states (28 atoms, 4×4×4 k-mesh, 8×8×8 k-mesh for the density of states): 13 s on 16 vCPUs (AMD EPYC).", "r²SCAN+SOC single point with density of states (28 atoms, 4×4×4 k-mesh, 8×8×8 k-mesh for the density of states): 38 s on 16 vCPUs (AMD EPYC).", "r²SCAN+SOC single point with band energies (28 atoms, 4×4×4 k-mesh, bands at 8 k-points): 29 s on 16 vCPUs (AMD EPYC).", "Together these used 4.1 vCPU-hours."]}}